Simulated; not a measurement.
{"formula": "Ga2Al4O9", "space_group": "P-3c1", "property": "lattice thermal conductivity", "of": {"temperature_K": 600}, "method": {"name": "the phonons' Boltzmann equation with three-phonon, four-phonon and isotope scattering, and wave-like tunnelling between branches, on forces from r²SCAN", "program": "The DFT code, phono3py 4.13 and FourPhonon 1.3, with our own scripts for the force constants", "known_error": "In our test of r²SCAN near 300 K on 44 crystals that are bonded in three dimensions, it lay typically 13% above single crystals' measured values and 50% above polycrystals', and one in ten was off by a factor of 2."}, "notes": ["Ga and Al are ordered here on sites with like surroundings, over which a real sample may mix them at random. The conductivity is the ordered model's. Scattering by disorder is left out, so the disordered alloy's may be several times lower, above all where it mixes unlike masses.", "The conductivity is a mean over directions, for the perfect lattice as it is at 0 K, whether or not that survives to this temperature.", "The force constants were fitted to the forces in 48 randomly displaced supercells, with Born charges found by perturbation theory with r²SCAN.", "The strongest bonds set the cubic forces' share, which says little of a loosely held atom.", "The carriers' medians are weighted by the heat that each mode carries, and that of the free path needn't be the product of the other two. These medians follow whichever modes still carry the heat, so more scattering can raise them.", "Branches are counted from the lowest at each wavevector.", "The phonons' mesh has 147 wavevectors, and a listed mode's share of the heat is that of all its equivalent wavevectors together. The modes nearest Γ also stand for the longer waves that the mesh misses, so their shares, and those of the lowest frequencies, depend on the mesh.", "Tunnelling between branches is in the conductivity, and is left out of the shares of the heat and of the medians.", "The grains' walls are taken to scatter every phonon. The values by axis within one grain have the bulk crystal's tunnelling.", "An element's sites are numbered in the order in which the structure lists them.", "Wavevectors q are in the reciprocal axes of the conventional cell.", "The remaining notes are on the crystal's structure and ground state.", "The gap in r²SCAN is typically 20 to 30% too narrow, by our tests."], "values": {"conductivity_W_per_m_K": 7.2, "conductivity_by_axis_W_per_m_K": {"a": 6.8, "b": 6.8, "c": 8.1}, "isotopically_pure_conductivity_W_per_m_K": 7.3, "conductivity_in_100_nm_grains_W_per_m_K": 5.4, "conductivity_by_axis_within_one_100_nm_grain_W_per_m_K": {"a": 5.3, "b": 5.3, "c": 5.6}, "frequency_below_which_heat_is_carried_in_100_nm_grains_cm-1": {"50%": 114, "90%": 388}, "percent_of_heat_by_the_lowest_three_branches_in_100_nm_grains": 56, "lattice_thermal_diffusivity_mm2_per_s": 1.7, "isochoric_heat_capacity_MJ_per_m3_K": 4.17, "heat_carriers": {"median_free_path_nm": 31, "median_speed_km_per_s": 5.1, "median_lifetime_ps": 5.0, "percent_of_heat_capacity_that_carries_half_the_heat": 0.4}, "frequency_below_which_heat_is_carried_cm-1": {"50%": 108, "90%": 290}, "percent_of_heat_by_frequency_cm-1": {"0 to 100": 41, "100 to 150": 37, "150 to 200": 9, "200 to 250": 2, "250 to 300": 1, "300 to 350": 2, "350 to 400": 1, "400 to 450": 2, "over 450": 5}, "percent_of_heat_by_branch": {"1": 15, "2": 26, "3": 25, "4": 7, "5": 8, "6": 2, "7 to 90": 18}, "modes_that_carry_the_most_heat": [{"branch": 3, "at": "q = (1/7, 0, 0)", "equivalent_wavevectors": 6, "frequency_cm-1": 109, "speed_km_per_s": 9.2, "lifetime_ps": 6.4, "percent_of_heat": 11.1}, {"branch": 3, "at": "q = (0, 0, 1/3)", "equivalent_wavevectors": 2, "frequency_cm-1": 81, "speed_km_per_s": 9.2, "lifetime_ps": 20, "percent_of_heat": 9.5}, {"branch": 2, "at": "q = (0, 1/7, 1/3)", "equivalent_wavevectors": 6, "frequency_cm-1": 80, "speed_km_per_s": 5.2, "lifetime_ps": 15, "percent_of_heat": 7.0}, {"branch": 2, "at": "q = (1/7, 0, 0)", "equivalent_wavevectors": 6, "frequency_cm-1": 62, "speed_km_per_s": 5.4, "lifetime_ps": 10, "percent_of_heat": 6.4}, {"branch": 2, "at": "q = (1/7, 0, 1/3)", "equivalent_wavevectors": 6, "frequency_cm-1": 78, "speed_km_per_s": 5.4, "lifetime_ps": 10, "percent_of_heat": 5.0}, {"branch": 5, "at": "q = (1/7, 0, 1/3)", "equivalent_wavevectors": 6, "frequency_cm-1": 131, "speed_km_per_s": 8.4, "lifetime_ps": 3.6, "percent_of_heat": 4.3}, {"branch": 1, "at": "q = (0, 1/7, 1/3)", "equivalent_wavevectors": 6, "frequency_cm-1": 80, "speed_km_per_s": 5.5, "lifetime_ps": 8.1, "percent_of_heat": 4.0}, {"branch": 1, "at": "q = (1/7, 0, 0)", "equivalent_wavevectors": 6, "frequency_cm-1": 56, "speed_km_per_s": 4.8, "lifetime_ps": 6.4, "percent_of_heat": 3.1}], "heat_capacity_weighted_anharmonic_linewidth_percent_of_frequency": 2.5, "cubic_forces_at_classical_thermal_displacements_percent_of_harmonic": 16, "four_phonon_percent_of_heat_carrying_phonons_scattering": 6, "tunnelling_percent_of_conductivity": 17}, "structure": {"cell": {"a": 4.835, "c": 13.152}, "sites": [["Ga", "4c", 0, 0, 0.1448], ["Al", "4d", "1/3", "2/3", 0.018], ["Al", "4d", "1/3", "2/3", 0.3142], ["O", "6f", 0.3159, 0, 0.25], ["O", "12g", 0.0275, 0.3713, 0.918]], "relaxed_in": "r²SCAN", "starting_structure": "a calculated one from the Alexandria database"}, "ground_state": {"method": "r²SCAN", "program": "dft", "energy_above_hull_meV_per_atom": 14, "magnetic_order": "none"}, "notes_on_the_results": {"notes": ["The conductivity would be 6% higher without four-phonon scattering, and unchanged in the relaxation-time approximation.", "Our own correction for the longest sound waves, which phono3py's mesh samples poorly, gives 18% of the conductivity.", "Tunnelling isn't calculated again for the mean values without four-phonon scattering, with one isotope of each element and in grains, but is held at 1.2 W/(m K).", "By the fitted force constants, the lowest optical mode at Γ is 119 cm⁻¹, moving the atoms mostly perpendicular to c, with 44% of its kinetic energy on Ga, 31% on O (31% on O2) and 25% on Al (23% on Al1); and the lowest mode of the waves that double the cell, at A, is 63 cm⁻¹, moving the atoms mostly perpendicular to c, with 38% of its kinetic energy on Ga, 35% on O (24% on O2 and 11% on O1) and 27% on Al (14% on Al1 and 13% on Al2).", "A separate calculation of its harmonic spectrum, by frozen waves, found no imaginary mode at its own wavevectors."]}, "run_times": {"this_property": ["Drawing of randomly displaced supercells: 3 s on 4 vCPUs (Intel Xeon).", "r²SCAN single point, 44 runs: from 9 s (90 atoms, 4 k-points) to 31 s (150 atoms, 8 k-points) on 16 vCPUs (AMD EPYC), summing to 11 min.", "r²SCAN single point, 8 runs (90 atoms, 3 k-points): 13 to 44 s each on 4 vCPUs, summing to 2.4 min.", "r²SCAN DFPT permittivity and Born charges with their ground state (30 atoms, 50 k-points, further k-points of its own for the field's response): 11 s on 16 vCPUs (AMD EPYC).", "phono3py and FourPhonon, phonon Boltzmann transport with three-phonon scattering and randomly sampled four-phonon processes, after a fit of force constants to given forces (30 atoms, 147 three-phonon q-points): 3.6 min on 16 vCPUs (Intel Xeon).", "Together these used 4.0 vCPU-hours."]}}